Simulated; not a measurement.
{"formula": "Sm2Ti2O5S2", "space_group": "I4/mmm", "property": "point defect", "of": {"defect": "Mg on Sm's site"}, "method": {"name": "r²SCAN supercell at one k-point, searched from several starting structures in PBEsol, relaxed in VASP, given its energies by single points in our DFT code, corrected for its size, and set against HSE06's band edges", "program": "VASP 6.6.1 for the supercells' structures, with our DFT code for their energies, our DFT code for the band edges and the permittivity, and pydefect 0.10.1 for the correction", "known_error": "Twenty-four acceptors' levels were 0.26 eV from measured ones on average, and mostly too deep, and localised holes were up to 0.8 eV too deep; formation energies were 0.5 eV off for Schottky and Frenkel pairs, nearly all in halides, and a like calculation of neutral oxygen vacancies was 0.8 eV off. All those tests but the oxygen vacancies' had VASP's energies for the supercells, and not our DFT code's. The cells weren't relaxed again in our DFT code, which would usually change the energies only slightly."}, "notes": ["Charges from +1 to −1 were calculated, in a supercell of 99 atoms whose images lie 11.4 Å apart. There, at one mean-value k-point, away from Γ, VASP relaxed eleven defect structures with PBEsol, and then, with r²SCAN, the best at each charge that the defect held. A relaxation stops, often at its first step in the second functional, once it is predicted to gain under 4 meV more in the first or 8 meV in the second, and that gain is counted. One that runs out of steps may have up to 50 meV left. The size correction (after Kumagai and Oba) uses a static permittivity of 24 to 59 by axis.", "Aligned by the mean electrostatic potential, HSE06's valence-band top lies 0.36 eV below r²SCAN's, and its conduction-band bottom 0.46 eV above r²SCAN's, whose gap is 1.15 eV with the supercell's settings. The 4f electrons of Sm are held in the core, so any band edge, level or trapping that they would bring is left out. Unless it is said below, a deep level stays put while those edges move, so its depth changes by that edge's shift.", "The competing phases have Sm only as trivalent, so a real phase with another valence could raise the defect's least cost.", "O₂ is taken as no richer than at 1000 K and 1 bar, and all else is at 0 K.", "Only the nearest neighbours are listed, so longer bonds may be left out.", "The remaining notes are on the crystal's structure and ground state.", "Sm is calculated as trivalent, with its 4f electrons held in the core, so their moment and levels are left out. Its PAW file is pslibrary's, regenerated with an added f projector that was set by agreement with VASP.", "Sm's empty 4f level may really lie below the conduction band, and narrow the gap.", "The gap in r²SCAN is typically 20 to 30% too narrow, by our tests."], "caution": "Some of these results are doubtful; see the notes after them.", "values": {"host_band_gap_eV": 1.98, "stable_charges": [0, -1], "further_charges_may_be_stable": true, "transition_levels": [{"charges": "0/-1", "above_valence_band_eV": 0.24, "below_conduction_band_eV": 1.74}], "formation_energy_with_fermi_level_at_valence_band_top_eV": {"0": 2.11, "-1": 2.35}, "formation_energy_with_fermi_level_in_mid_gap_eV": 1.36, "growth_for_these_energies": {"favours_the_defect": "most", "chemical_potentials_from_elements_at_0_K_eV": {"Mg": -3.35, "Sm": -6.09}, "in_equilibrium_with": ["elemental S", "solid MgS from the Materials Project", "solid TiS₃ from the Materials Project", "solid MgTiO₃ from the Materials Project"]}, "unpaired_electrons_outside_4f_shells": {"0": 1, "-1": 0}}, "structure": {"cell": {"a": 3.816, "c": 23.136}, "sites": [["Sm", "4e", 0, 0, 0.3344], ["Ti", "4e", 0, 0, 0.0776], ["O", "2a", 0, 0, 0], ["O", "8g", 0, 0.5, 0.0972], ["S", "4e", 0, 0, 0.2038]], "relaxed_in": "r²SCAN", "starting_structure": "a measured one from the Crystallography Open Database"}, "ground_state": {"method": "r²SCAN", "program": "our DFT code", "energy_above_hull_meV_per_atom": 0, "magnetic_order_without_4f_moments": "none"}, "notes_on_the_results": {"notes": ["The formation energies and levels are from single points in our DFT code with r²SCAN, at the same k-point, on the structures that VASP relaxed: the perfect cell's and the defect's at charges of +1 and −1, and also as the trapped hole distorts it. The elements' energies are our DFT code's too, as the chemical potentials are. The structures, the spins, the orbitals that decide which states count and the relaxation that follows a capture are VASP's. So are r²SCAN's own gap and band edges above. Our DFT code holds the 4f electrons of Sm in the core too, with an f projector that was set by agreement with VASP.", "At the level (0/−1) the hole is localised on a single S (one with 1 Mg, 4 Sm and 1 Ti neighbours). Its energy is taken from the orbital that it empties, in the distorted cell with that orbital filled, since r²SCAN would spread it out, and moves with the valence-band top from r²SCAN to HSE06. In our tests holes that spread this far over their neighbours came out 0.2 to 0.3 eV too deep in a cell of the usual size. So this acceptor may really be shallow. It isn't known whether the defect can turn positive, since no starting structure put a second hole into the first one's distortion.", "At a charge of −1, it has 5 S at 2.49 to 2.59 Å, where Sm had 4 O at 2.48 Å and 5 S at 2.84 to 3.02 Å (of which 4 O are now 3.07 Å away), and lies 0.6 Å off the site. At a charge of 0 the defect has the localised hole. 43% of its orbital is on one S, with 7% on another S nearby. The first S's bond to Mg, of 2.49 Å, lengthens by 1.06 Å, its 4 bonds to Sm, of 2.82 Å, lengthen by 0.03 Å, and its bond to Ti, of 2.84 Å, lengthens by 0.16 Å.", "The following capture's numbers are only for information, and aren't settled, since the carrier is loosely trapped, and in GaN such a one's emission came out 0.8 eV too low. At a charge of 0 the defect can capture an electron from the conduction-band bottom, which frees 1.74 eV. The atoms then move, by 6.2 amu^½ Å in mass-weighted distance, and give 0.44 eV to phonons, so the emission peaks at 1.29 eV. Of that relaxation, 0.23 eV is the correction for the cell's size, mostly for the ions' polarisation beyond it. The motion and its forces are only those within the cell. By the forces that set off that motion, the phonons' mean energy is 55 meV, and so the Huang–Rhys factor is 8.1. That makes the band 0.37 eV wide at half its height in the cold, and 0.41 eV at 300 K. The two states' parabolas cross 0.95 eV up, which is the classical barrier to capture without light. Any error in HSE06's gap passes into these energies.", "With the Fermi level at the valence-band top, the formation energy is 4.38 eV at a charge of +1. By these runs that charge is never stable, and in a larger cell the defect may not keep it."]}, "run_times": {"this_property": ["Our DFT code, r²SCAN single point (11 atoms, 49 k-points): 6 s on 4 vCPUs (AMD EPYC).", "Our DFT code, HSE06 single point with band energies (11 atoms, 147 k-points, bands at 1 k-point): 1.9 min on 16 vCPUs (AMD EPYC).", "Our DFT code, r²SCAN single point with band energies (11 atoms, 144 k-points, bands at 4 k-points): 11 s on 4 vCPUs (AMD EPYC).", "Our DFT code, r²SCAN DFPT Γ-point phonons, permittivity and Born charges with their ground state (11 atoms, 128 k-points, 512-point k-mesh for the field's response in a reduced basis, 1,536-point k-mesh for the sum of the electric susceptibility): 7.8 min on 16 vCPUs (AMD EPYC).", "pydefect, finite-size charge corrections, 20 runs: 2 to 5 s each on 4 vCPUs, summing to 49 s.", "Our DFT code, r²SCAN single point, 4 runs (99 atoms, 1 k-point): from 15 s to 17 s (charged cell) on 16 vCPUs (Intel Xeon), summing to 64 s.", "Our DFT code, r²SCAN single point with band energies (11 atoms, 144 k-points, bands at 19 k-points): 5 s on 16 vCPUs (Intel Xeon).", "Its runs, timed or not, include those on the perfect crystal, and any on an element, but not those behind its hull of competing phases."]}}